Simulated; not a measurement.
{"formula": "MgNi3C", "space_group": "Pm-3m", "property": "sound speeds, the Debye temperature, and rough estimates of the thermal conductivity", "method": {"name": "Christoffel's equation for sound, starting from the crystal as relaxed in RPBE", "program": "dft", "run_in": "RPBE", "by_quantity": ["Debye temperature, longitudinal speed of sound, transverse speed of sound: RPBE, from the elastic constants"], "in_general": "The elastic constants, from strained cells in the ground state's own method, give the speeds and the Debye temperature. Cahill's model gives the conductivity of a glass, and Slack's formula a rough one for the crystal, with no scattering calculated and the anharmonicity guessed from Poisson's ratio. In our test on 51 measured crystals, with r²SCAN's elastic constants, Slack's was typically off by a factor of 2.6, either way. The ground state's own program gives the stresses. Our own scripts fit the elastic constants to them, and apply the published formulas."}, "structure": {"cell": {"a": 3.851}, "sites": [["Mg", "1a", 0, 0, 0], ["Ni", "3c", 0, 0.5, 0.5], ["C", "1b", 0.5, 0.5, 0.5]], "relaxed_in": "RPBE", "starting_structure": "a calculated one from the Materials Project"}, "values": {"longitudinal_sound_speed_of_a_polycrystal_in_km/s": 6.14, "shear_sound_speed_of_a_polycrystal_in_km/s": 2.92, "Debye_mean_of_the_sound_speeds_in_km/s": 3.21, "highest_sound_speed_in_any_direction_in_km/s": 6.86, "lowest_sound_speed_in_any_direction_in_km/s": 2.37, "acoustic_impedance_of_a_polycrystal_in_MRayl": 37.9, "Debye_temperature_from_the_elastic_constants_in_K": 425, "least_lattice_thermal_conductivity_at_300_K_by_Cahill's_model_in_W/(m_K)": 1.11, "lattice_thermal_conductivity_at_300_K_by_Slack's_formula_in_W/(m_K)": null}, "notes_on_the_results": {"notes": ["Sound, from the elastic constants by the DFT code's RPBE: in a polycrystal 6.14 km/s lengthwise and 2.92 in shear, from a bulk modulus of 163 GPa, a shear modulus of 52.8 GPa and a density of 6.17 g/cm³. Its acoustic impedance is 37.9 MRayl.", "The three waves' speeds in km/s are 6.86, 2.37 and 2.37 along a. Over all directions they range from 2.37 to 6.86.", "Debye temperature: 425 K, from a mean speed of 3.21 km/s, which is over the single crystal's directions and weights the slowest waves most.", "Cahill's model gives 1.11 W/(m K) at 300 K for the conductivity that its lattice would have as a glass, which is roughly the least that it could have.", "In RPBE it is a metal, whose electrons carry and scatter heat, so Slack's estimate is left out."]}, "run_times": {"this_calculation": ["RPBE relaxation in a fixed cell for the elastic constants, 2 runs (5 atoms, 18×18×18 k-mesh, 1 step): 7 s each on 16 vCPUs (AMD EPYC)."]}}